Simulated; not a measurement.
{"formula": "RbHgCdBr5", "space_group": "C2/c", "property": "electric field gradients and quadrupole couplings", "method": {"name": "r²SCAN+rVV10", "program": "dft", "known_error": "These runs use's own PAW data, which differ from the ground state's."}, "notes": ["The gradients are for atoms at rest. Vzz is the tensor's principal value of largest size. A coupling is the size of eQVzz/h, for the isotope's tabulated quadrupole moment Q (Stone, IAEA, INDC(NDS)-0833, 2021). A site's number counts its element's sites in the structure's order.", "Spin–orbit coupling is left out, which can move the gradients at and beside Hg. In our tests it moved some heavy elements' by next to nothing, and Bi's in Bi₂Se₃ by over half.", "We haven't compared a gradient at Hg with measurement, so the known error doesn't cover it.", "The remaining notes are on the crystal's structure and ground state.", "The gap of a halide in r²SCAN+rVV10 is typically 25 to 35% too narrow, by our tests."], "structure": {"cell": {"a": 9.235, "b": 12.487, "c": 9.954, "beta": 110.56}, "sites": [["Rb", "4e", 0, 0.3525, 0.25], ["Hg", "4e", 0, 0.6815, 0.25], ["Cd", "4a", 0, 0, 0], ["Br", "4e", 0, 0.0787, 0.25], ["Br", "8f", 0.1213, 0.2022, 0.5966], ["Br", "8f", 0.1911, 0.4326, 0.9641]], "relaxed_in": "r²SCAN+rVV10", "starting_structure": "a calculated one from the Alexandria database"}, "values": {"sites": {"Rb": {"Vzz_1e21_V_per_m2": 3.14, "asymmetry": 0.65, "isotope": "87Rb", "quadrupole_coupling_size_MHz": 10.2, "highest_NQR_line_MHz": 5.43}, "Hg": {"Vzz_1e21_V_per_m2": -8.97, "asymmetry": 0.56, "Vzz_axis": "at 50° to its shortest bond (to Br)", "isotope": "201Hg", "quadrupole_coupling_size_MHz": 83.9, "highest_NQR_line_MHz": 44.1}, "Cd": {"Vzz_1e21_V_per_m2": -6.26, "asymmetry": 0.64}, "Br1": {"Vzz_1e21_V_per_m2": 25.8, "asymmetry": 0.49, "isotope": "79Br", "quadrupole_coupling_size_MHz": 192, "highest_NQR_line_MHz": 100.0}, "Br2": {"Vzz_1e21_V_per_m2": 27.1, "asymmetry": 0.52, "isotope": "79Br", "quadrupole_coupling_size_MHz": 202, "highest_NQR_line_MHz": 106}, "Br3": {"Vzz_1e21_V_per_m2": 29.0, "asymmetry": 0.43, "isotope": "79Br", "quadrupole_coupling_size_MHz": 217, "highest_NQR_line_MHz": 112}}}, "ground_state": {"method": "r²SCAN+rVV10", "program": "dft", "energy_above_hull_meV_per_atom": 46, "magnetic_order": "none"}, "run_times": {"this_property": ["r²SCAN+rVV10 single point with electric field gradients (16 atoms, 84 k-points): 32 s on 4 vCPUs (Intel Xeon)."]}}